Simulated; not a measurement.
{"formula": "CuAl(SO4)2", "space_group": "C2/m", "property": "Seebeck coefficient against doping and temperature", "of": {"carriers": "electrons"}, "method": {"name": "Boltzmann equation at a constant relaxation time, on HSE06's bands with spin–orbit coupling, as our own script fitted them to its levels and r²SCAN's", "program": "Our DFT code and BoltzTraP2 26.3.1", "known_error": "In our only tests with gaps over 1 eV in r²SCAN, on three oxides and TiCoSb, whose gaps reach 2.2 eV, it fell short of all 14 measured coefficients, typically by a third."}, "notes": ["BoltzTraP2 interpolated the bands from 159 k-points that symmetry leaves distinct, and misses further points near the edges by about 1 meV.", "Each mass is that of one parabolic band with as many electrons and the same conductivity or Seebeck coefficient.", "The values without an axis are for grains of all orientations side by side. In so low a symmetry the axes are the conductivity's principal ones, which are found anew at each doping and temperature.", "While one sign of carrier conducts, the coefficient depends on how the relaxation time changes with energy, and not on its length. The second set of values has scattering in proportion to the density of states, which in doped crystals missed measurements by more, nearly always falling short, and sometimes had the wrong sign.", "The highest power factor is sought among the dopings of 10¹⁷ to 10²¹ per cm³ that give the coefficient the carriers' own sign, and leave the Fermi level within 0.5 eV of the gap.", "Doping only moves the Fermi level in the static crystal's bands, which is crude at 10²¹ per cm³. Phonon drag and polarons are left out, and whether the crystal can be so doped or so heated isn't calculated.", "The remaining notes are on the crystal's structure and ground state.", "r²SCAN binds monovalent Cu in oxides too weakly against divalent Cu and the metal, by about 0.1 eV for each Cu atom in our test against measurement. So it makes Cu₂O unstable against CuO and Cu, though the real one is stable.", "r²SCAN puts Cu's and Ag's filled d levels too high, so such a compound's gap is typically 0.8 to 1.5 eV too narrow, and can close."], "caution": "Some of these results are doubtful; see the notes after them.", "values": {"net_doping_per_cm3": [1e+18, 1e+19, 1e+20, 1e+21], "seebeck_coefficient_microvolt_per_K": {"300 K": [-429, -236, -82, null], "600 K": [-520, -324, -144, null], "900 K": [-573, -376, -189, null]}, "seebeck_coefficient_with_scattering_by_density_of_states_microvolt_per_K": {"300 K": [-380, -192, -54, null], "600 K": [-470, -275, -104, null], "900 K": [-522, -325, -142, null]}, "seebeck_coefficient_by_axis_microvolt_per_K": {"best conducting": {"300 K": [-429, -237, -82, null], "600 K": [-520, -324, -144, null], "900 K": [-573, -376, -188, null]}, "second": {"300 K": [-428, -236, -81, null], "600 K": [-519, -323, -143, null], "900 K": [-573, -376, -188, null]}, "third": {"300 K": [-430, -237, -83, null], "600 K": [-521, -324, -145, null], "900 K": [-574, -377, -189, null]}}, "conductivity_over_relaxation_time_1e18_per_ohm_m_s": {"300 K": [0.046, 0.46, 4.4, null], "600 K": [0.044, 0.44, 4.3, null], "900 K": [0.043, 0.42, 4.1, null]}, "conductivity_over_relaxation_time_by_axis_1e18_per_ohm_m_s": {"best conducting": {"300 K": [0.055, 0.54, 5.2, null], "600 K": [0.053, 0.53, 5.1, null], "900 K": [0.051, 0.51, 5.0, null]}, "second": {"300 K": [0.043, 0.43, 4.1, null], "600 K": [0.041, 0.41, 3.9, null], "900 K": [0.039, 0.39, 3.8, null]}, "third": {"300 K": [0.04, 0.4, 3.9, null], "600 K": [0.039, 0.39, 3.8, null], "900 K": [0.038, 0.37, 3.7, null]}}, "fermi_level_above_the_conduction_band_bottom_eV": {"300 K": [-0.06, 0.0, 0.12, null], "600 K": [-0.18, -0.06, 0.1, null], "900 K": [-0.33, -0.14, 0.07, null]}, "conductivity_mass_in_electron_masses": {"300 K": [0.62, 0.62, 0.64, null], "600 K": [0.64, 0.64, 0.66, null], "900 K": [0.66, 0.66, 0.68, null]}, "seebeck_mass_in_electron_masses": {"300 K": [0.61, 0.61, 0.62, null], "600 K": [0.61, 0.62, 0.62, null], "900 K": [0.62, 0.62, 0.62, null]}, "highest_power_factor_over_relaxation_time_1e10_W_per_m_K2_s": {"300 K": 3.2, "600 K": 8.9, "900 K": 16}, "doping_at_that_power_factor_per_cm3": {"300 K": 4e+19, "600 K": 1e+20, "900 K": 2e+20}, "seebeck_coefficient_at_that_power_factor_microvolt_per_K": {"300 K": -130, "600 K": -136, "900 K": -142}, "gap_of_these_bands_eV": 4.83}, "structure": {"cell": {"a": 8.053, "b": 5.039, "c": 7.517, "beta": 100.28}, "sites": [["Cu", "2a", 0, 0, 0], ["Al", "2c", 0, 0, 0.5], ["S", "4i", 0.3196, 0, 0.2966], ["O", "4i", 0.2119, 0, 0.4353], ["O", "4i", 0.2252, 0, 0.1123], ["O", "8j", 0.0706, 0.262, 0.6786]], "relaxed_in": "r²SCAN", "starting_structure": "a calculated one, made by putting other elements into a structure from the Materials Project or the Crystallography Open Database and relaxing it with the learned potential PET-OMat"}, "ground_state": {"method": "r²SCAN", "program": "our DFT code", "energy_above_hull_meV_per_atom": 44, "magnetic_order": "none"}, "repeats": [{"of": "Boltzmann transport at a constant relaxation time", "report": ["Where the record gives no value, any figure that this repeat has for it isn't a value either.", "VASP repeated HSE06, without spin–orbit coupling and on a coarser k-mesh, at 55 of the fit's k-points, chiefly those near the carriers' band edges. Its levels near the edges there differ from our DFT code's by up to 39 meV, and the fit was made again with those differences added. What the finer mesh and the coupling do to the bands is still our DFT code's, and is unchecked. The interpolation, the sums and what is assumed of the scattering are the same for both codes.", "The bands then have a gap of 4.79 eV.", "At the same dopings, the Seebeck coefficients in μV/K are −429, −236, −82 and none at 300 K; −520, −323, −144 and none at 600 K; −573, −376, −188 and none at 900 K.", "The doped conductivities over the relaxation time, in 10¹⁸/(Ω m s), are 0.046, 0.46, 4.4 and none at 300 K; 0.044, 0.44, 4.3 and none at 600 K; 0.043, 0.43, 4.2 and none at 900 K."], "run_times": {"this_calculation": ["Our DFT code, HSE06 single point with band energies, 10 runs (12 atoms, 18 k-points): from 6 s (bands at 6 k-points) to 22 s (bands at 5 k-points) on 16 vCPUs, summing to 2.3 min.", "BoltzTraP2, band interpolation and Boltzmann transport (12 atoms, 6 bands, 159 irreducible k-points): 5 s on 4 vCPUs (AMD EPYC).", "BoltzTraP2, band interpolation and search for valleys (12 atoms, 6 bands, 159 irreducible k-points): 3 s on 4 vCPUs (AMD EPYC)."]}}], "notes_on_the_results": {"notes": ["The bands are r²SCAN's, corrected by a fit to HSE06's own levels at 55 k-points. Near the edges the fit misses a point that is left out of it by about 1 meV, on average.", "The bands have a gap of 4.83 eV, against a gap of 3.22 eV in r²SCAN with spin–orbit coupling.", "Within 0.3 eV of their bottom, the conduction bands have minima at Γ (one valley).", "A null Seebeck coefficient at one doping is where the Fermi level would lie over 0.5 eV beyond the gap, which wasn't calculated."]}, "run_times": {"this_property": ["Our DFT code, r²SCAN+SOC single point with band energies, 6 runs (12 atoms, 64 k-points): from 10 s (bands at 4 k-points) to 27 s (bands at 88 k-points) on 16 vCPUs (Intel Xeon), summing to 95 s.", "Our DFT code, HSE06+SOC single point with band energies, 2 runs (12 atoms, 30 k-points, light settings): 64 s (bands at 19 k-points) and 78 s (bands at 24 k-points) on 16 vCPUs (Intel Xeon).", "BoltzTraP2, band interpolation and Boltzmann transport (12 atoms, 6 bands, 159 irreducible k-points): 8 s on 4 vCPUs (AMD EPYC).", "BoltzTraP2, band interpolation and search for valleys (12 atoms, 6 bands, 159 irreducible k-points): 3 s on 4 vCPUs (AMD EPYC)."]}}